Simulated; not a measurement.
{"reaction": "MoI3 + NH3 → MoI2(NH2) + HI", "what": "Exchange of I in molybdenum triiodide with NH3, in the gas", "ligands": {"NH2": "amido"}, "about": "Each species is calculated as one uncharged molecule in vacuum, in its lowest form found, whatever its form in a real solid, liquid or vapour. Molecules are chosen to fill series, and some have never been made.", "series": ["Exchange of I in MI3 with NH3, in the gas", "Exchange of X in MoX3 with NH3, in the gas", "Exchange of I in MoI3 with a co-reactant, in the gas"], "method": {"program": "The DFT code, in Gaussian basis sets, with all electrons and scalar relativity (X2C).", "structures": "Shapes, conformers and spins were searched with the learned potential OrbMol-v2. The lowest few of each spin were then relaxed in PBE0-D3(BJ), which also gave the harmonic vibrations. That used x2c-TZVPPall on C and H, and the energies' basis on other atoms.", "energies": "Single points on those structures, each with a search for lower electronic states, in x2c-TZVPPall (quadruple zeta from K on) with added diffuse functions, and with no counterpoise correction. Open shells are unrestricted, and so is a singlet where that lowers it. Each species has the spin that is lowest in ωB97M-V, which is the main method. ωB97M(2) is a double hybrid. Its second-order term can fail badly for a partly filled d shell, above all in the first row.", "CCSD(T)": "On restricted Hartree–Fock orbitals, in x2c-TZVPPall, plus MP2's change on going to x2c-QZVPPall with added diffuse functions. Hf to Hg instead have cc-pwCVTZ-PP and cc-pwCVQZ-PP, with core potentials. The valence is correlated, with any shells just under it, and the rest is frozen. It isn't extrapolated to a complete basis.", "thermal_terms": "An ideal gas at 1 bar, of rigid rotors with PBE0-D3(BJ)'s unscaled harmonic vibrations. The entropy of modes under about 100 cm⁻¹ is damped by Grimme's formula. Only one conformer counts, so entropies and free energies of floppy molecules are rough. All the methods share these terms, and the spin–orbit shift.", "charges_and_bond_orders": "Intrinsic charges and spin populations come from the DFT code's own form of intrinsic atomic orbitals, and bond orders are Wiberg–Mayer indices in similar orbitals.", "spin_orbit_coupling": "Its shift is that of self-consistent two-component PBE0, in a triple-zeta basis with spin–orbit core potentials on heavy atoms. A light degenerate radical has its first-order lowering instead, and a free F, Cl or Br atom has its hydride's shift plus that lowering (an atom's from the DFT code's built-in PBE atom)."}, "check_against_measurements": "This reaction counts as unchecked, as the check had too few cases like it. On 30 measured exchange enthalpies (nearly all the mean, per ligand, of replacing all of a centre's halides, methyls or hydrides with HF or water), ωB97M-V is off by a mean of 5 kJ/mol (11%), and passes the marks that were set beforehand.", "check_of_the_search": "Of 139 random reactions that were searched again, with 2.5 times the effort and other random starts, 0 of 263 species and 2 of 32 saddles came out over 4 kJ/mol lower. The largest fall in a barrier was 41 kJ/mol (13%). The reaction enthalpies moved by a mean of 0.1 kJ/mol (0.04%). That leaves out 1 whose repeat hadn't ended.", "products_less_reactants": {"enthalpy_at_298_K_kJ_per_mol": {"ωB97M-V": 43.4, "PBE0-D3(BJ)": 53.3, "r²SCAN-D4": 52.9, "ωB97M(2)": 54.8, "CCSD(T)": 52.1}, "agreement": "The 5 values agree on its sign. They span 11 kJ/mol, or 26% of ωB97M-V's.", "its_parts_kJ_per_mol": {"ωB97M-V electronic energy": 55.4, "spin–orbit shift": 1.3, "PBE0-D3(BJ) zero-point energy": -12.4, "heating to 298 K": -1.0}, "PBE0-D3(BJ)_entropy_at_298_K_J_per_mol_K": 9, "ωB97M-V_Gibbs_energy_at_1_bar_kJ_per_mol": {"298 K": 41, "500 K": 37, "700 K": 33}, "D3(BJ)_dispersion's_part_of_PBE0's_value_kJ_per_mol": 3.2}, "barrier": {"path": "One step, in the reactant's spin, in which one molecule of the co-reactant binds to the centre, and passes a hydrogen to the leaving ligand's donor atom. No other mechanism was searched, and one may be faster. Any complex of the two reactants isn't calculated here. Where a Lewis acid meets a base such as NH3 or H2O, the barrier from their complex can be higher by 100 kJ/mol or more.", "search": "It's the lowest found in 16 tries with the learned potential OrbMol-v2, refined in PBE0-D3(BJ). It was followed downhill to both sides in PBE0-D3(BJ) too.", "check_against_measurements": "This kind of step is unchecked, as the check had no such case. A check on 9 measured activation energies (of β-hydride elimination from alkyls of B, Al and Ga, and of the decay of SiH4, Si2H6 and GeH4) missed its marks, as only 5 gave a saddle in PBE0. With ωB97M-V added for such saddles, 9 of the same cases give one, and ωB97M-V is off by a mean of 10 kJ/mol (6.3%), and most on Si2H6, whose saddle lies under its products. Its changes between like molecules are 83% off, and too few are clear for a verdict.", "from_the_separate_reactants_to_the_saddle_without_tunnelling": {"enthalpy_at_298_K_kJ_per_mol": {"ωB97M-V": 64.3, "PBE0-D3(BJ)": 62.0, "r²SCAN-D4": 61.8, "ωB97M(2)": 74.8, "CCSD(T)": 73.4}, "agreement": "The 5 values agree on its sign. They span 13 kJ/mol, or 20% of ωB97M-V's.", "its_parts_kJ_per_mol": {"ωB97M-V electronic energy": 77.6, "spin–orbit shift": 1.1, "PBE0-D3(BJ) zero-point energy": -10.6, "heating to 298 K": -3.8}, "PBE0-D3(BJ)_entropy_at_298_K_J_per_mol_K": -131, "ωB97M-V_Gibbs_energy_at_1_bar_kJ_per_mol": {"298 K": 103, "500 K": 131, "700 K": 158}, "D3(BJ)_dispersion's_part_of_PBE0's_value_kJ_per_mol": -11.5}, "saddle_in_PBE0-D3(BJ)": {"imaginary_wavenumber_cm⁻¹": 394, "breaking": [{"bond": "N–H", "length_Å": 1.728, "order": 0.18}, {"bond": "Mo–I", "length_Å": 3.247, "order": 0.2}], "forming": [{"bond": "I–H", "length_Å": 1.705, "order": 0.77}, {"bond": "Mo–N", "length_Å": 1.97, "order": 0.91}], "moving_hydrogen's_intrinsic_charge_e": 0.11, "centre's_intrinsic_charge_e": 0.86, "atoms_Å": "Mo 0.000 0.000 0.000; I -1.679 -0.161 -1.979; I 1.928 2.165 1.461; I -1.112 -0.701 2.259; N 1.850 -0.601 -0.310; H 2.224 0.588 0.887; H 2.079 -1.589 -0.299; H 2.460 -0.113 -0.956"}}, "rates": {"method": "Transition-state theory for this one path, with no tunnelling or recrossing, for a free precursor molecule in 100 Pa of the co-reactant. It's capped where the step or its reverse would outrun the collisions of hard spheres 5 Å across. Where the two bind by over about 90 kJ/mol, most of the precursor can be held as their complex, and reacts more slowly than this. It's the forward rate alone, in the high-pressure limit, so a small molecule at a reactor's pressure can be far slower, and a surface far faster. The rates aren't checked against measurements, and an error of 10 kJ/mol changes one 8-fold at 300 °C. The methods share their entropies, whose error can be tenfold too, and isn't in the spread.", "200 °C": {"log10_of_the_rate_per_s": {"ωB97M-V": -4.0, "PBE0-D3(BJ)": -3.8, "r²SCAN-D4": -3.8, "ωB97M(2)": -5.2, "CCSD(T)": -5.0}, "spread_across_methods_in_powers_of_ten": 1.4, "in_ωB97M-V": {"set_by": "the saddle", "ΔH_kJ_per_mol": 66, "log10_of_the_prefactor_of_exp(−ΔH/RT)_per_s": 3.2}}, "300 °C": {"log10_of_the_rate_per_s": {"ωB97M-V": -2.7, "PBE0-D3(BJ)": -2.5, "r²SCAN-D4": -2.5, "ωB97M(2)": -3.7, "CCSD(T)": -3.6}, "spread_across_methods_in_powers_of_ten": 1.2, "in_ωB97M-V": {"set_by": "the saddle", "ΔH_kJ_per_mol": 67, "log10_of_the_prefactor_of_exp(−ΔH/RT)_per_s": 3.4}}, "400 °C": {"log10_of_the_rate_per_s": {"ωB97M-V": -1.8, "PBE0-D3(BJ)": -1.6, "r²SCAN-D4": -1.6, "ωB97M(2)": -2.6, "CCSD(T)": -2.5}, "spread_across_methods_in_powers_of_ten": 1.0, "in_ωB97M-V": {"set_by": "the saddle", "ΔH_kJ_per_mol": 68, "log10_of_the_prefactor_of_exp(−ΔH/RT)_per_s": 3.5}}}, "species": [{"species": "MoI3", "name": "molybdenum triiodide", "formula": "I3Mo", "spin": "quartet", "⟨S²⟩_in_ωB97M-V": 3.789, "spins_tried": ["doublet", "quartet"], "electronic_energies_of_other_low_spins_over_this_one_kJ_per_mol": {"broken-symmetry doublet (a mixture of spins, with ⟨S²⟩ = 1.74 in ωB97M-V)": {"ωB97M-V": 65.9, "PBE0-D3(BJ)": 65.4, "r²SCAN-D4": 53.2, "ωB97M(2)": 66.8}}, "starts_relaxed": {"by the learned potential": 22, "by DFT, until clearly higher": 10}, "in_PBE0-D3(BJ)": {"bonds_to_the_centre": [{"ligand": "I", "count": 3, "distances_Å": {"Mo–I": 2.579}, "bond_order": 1.04, "relaxed_force_constant_N_per_m": 184, "ligand's_intrinsic_charge_e": -0.23}], "angles_degrees": {"I–Mo–I": [120]}, "centre's_charge_e": {"intrinsic": 0.71, "Bader": 1.13}, "centre's_intrinsic_spin_population": 3.08, "dipole_moment_D": 0.0, "highest_filled_level_eV": -6.86, "orbital_gap_eV": 3.0, "zero_point_energy_kJ_per_mol": 5.1, "entropy_at_298_K_J_per_mol_K": 393, "strongest_harmonic_infrared_bands_[cm⁻¹,km/mol]": [[276, 78]], "atoms_Å": "Mo 0.000 0.000 0.000; I -0.528 -0.169 -2.519; I 1.831 1.616 0.831; I -1.308 -1.449 1.685"}}, {"species": "NH3", "name": "ammonia", "formula": "H3N", "smiles": "N", "spin": "singlet"}, {"species": "MoI2(NH2)", "name": "amidodiiodomolybdenum", "formula": "H2I2MoN", "spin": "quartet", "⟨S²⟩_in_ωB97M-V": 3.774, "spins_tried": ["doublet", "quartet"], "electronic_energies_of_other_low_spins_over_this_one_kJ_per_mol": {"broken-symmetry doublet (a mixture of spins, with ⟨S²⟩ = 1.71 in ωB97M-V)": {"ωB97M-V": 64.0, "PBE0-D3(BJ)": 65.8, "r²SCAN-D4": 54.7, "ωB97M(2)": 67.1}}, "starts_relaxed": {"by the learned potential": 30, "by DFT, until clearly higher": 10}, "in_PBE0-D3(BJ)": {"bonds_to_the_centre": [{"ligand": "I", "count": 2, "distances_Å": {"Mo–I": 2.619}, "bond_order": 0.92, "relaxed_force_constant_N_per_m": 168, "ligand's_intrinsic_charge_e": -0.35}, {"ligand": "NH2", "count": 1, "distances_Å": {"Mo–N": 1.892}, "bond_order": 1.17, "relaxed_force_constant_N_per_m": 401, "ligand's_intrinsic_charge_e": -0.18}], "angles_degrees": {"I–Mo–I": [126], "I–Mo–N": [117]}, "centre's_charge_e": {"intrinsic": 0.88, "Bader": 1.33}, "centre's_intrinsic_spin_population": 3.05, "dipole_moment_D": 3.5, "highest_filled_level_eV": -6.43, "orbital_gap_eV": 3.78, "zero_point_energy_kJ_per_mol": 69.3, "entropy_at_298_K_J_per_mol_K": 388, "strongest_harmonic_infrared_bands_[cm⁻¹,km/mol]": [[275, 36], [521, 176], [713, 91], [3529, 86], [3632, 38]], "atoms_Å": "Mo 0.000 0.000 0.000; I 0.687 -2.468 -0.542; I -0.698 1.810 -1.759; N 0.012 0.524 1.818; H 0.813 0.920 2.293; H -0.783 0.446 2.441"}}, {"species": "HI", "name": "hydrogen iodide", "formula": "HI", "smiles": "I", "spin": "singlet"}], "run_times": ["search over shapes, conformers and spins, with the learned potential OrbMol-v2, 4 runs (2 to 6 atoms): 10 to 35 s each on 4 vCPUs (AMD EPYC).", "PBE0-D3(BJ) relaxations and vibrations, in the DFT code, 4 runs (2 to 6 atoms): 7 to 8,760 s each on 4 vCPUs (AMD EPYC).", "single points in four functionals, with PBE0's charges and bond orders, in the DFT code, 6 runs (2 to 6 atoms): 8 to 771 s each on 4 vCPUs (AMD EPYC).", "PBE0 single points without and with spin–orbit coupling, in the DFT code, 5 runs (2 to 8 atoms): 3 to 177 s each on 4 vCPUs (AMD EPYC).", "CCSD(T) in a triple-zeta basis, and MP2 in a quadruple-zeta one, in the DFT code, 2 runs (4 to 6 atoms): 371 to 830 s each on 16 vCPUs (AMD EPYC).", "CCSD(T) in a triple-zeta basis, and MP2 in a quadruple-zeta one, in the DFT code, 2 runs (2 to 4 atoms): 3 s each on 4 vCPUs (AMD EPYC).", "search for the saddle point, with the learned potential OrbMol-v2 (8 atoms): 87 s on 4 vCPUs (AMD EPYC).", "PBE0-D3(BJ) saddle search and vibrations, in the DFT code (8 atoms): 2,579 s on 8 vCPUs (AMD EPYC).", "single points in four functionals, with PBE0's charges and bond orders, in the DFT code (8 atoms): 344 s on 8 vCPUs (AMD EPYC).", "CCSD(T) in a triple-zeta basis, and MP2 in a quadruple-zeta one, in the DFT code, in which at least one calculation stopped for want of memory (8 atoms): 563 s on 16 vCPUs (AMD EPYC).", "CCSD(T) in a triple-zeta basis, and MP2 in a quadruple-zeta one, in the DFT code (8 atoms): 1,040 s on 32 vCPUs (AMD EPYC)."]}